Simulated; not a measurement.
{"formula": "Sr3UO6", "space_group": "P2_1/c", "property": "spin–orbit splittings at the band edges", "method": {"name": "r²SCAN with spin–orbit coupling", "program": "dft", "known_error": "In our tests on 11 semiconductors with no atom heavier than tellurium, r²SCAN's split-off energies were typically 5% under the measured ones (in Carrier and Wei, arXiv:cond-mat/0403409), while its gaps are usually too narrow, and its spin splittings have had only one test against measurement (Sakano et al., arXiv:1205.3005)."}, "notes": ["The bands, and so the gap, were made self-consistent with spin–orbit coupling, with no atom moved.", "The crystal has an inversion, which with time reversal keeps every level twofold, so no band's spins are split.", "Coordinates of k are in the reciprocal axes of the conventional cell.", "The remaining notes are on the crystal's structure and ground state.", "A real form can lie above another if it is made at high pressure or temperature. DFT can also misrank two forms, as r²SCAN puts rutile above anatase, and hcp Co above bcc.", "Where empty 5f levels set the gap, that in r²SCAN can be far narrower than a hybrid functional's, and we haven't tested it against measurement.", "With spin–orbit coupling a gap in r²SCAN is usually too narrow, so it needn't be nearer the real one than the gap without."], "caution": "The crystal's structure or ground state is in some doubt; see the notes after the results.", "values": {"r²SCAN_gap_without_the_coupling_eV": 2.47, "r²SCAN_gap_with_the_coupling_eV": 2.17, "valence_top_at": "Γ", "conduction_bottom_at": "zone-boundary point k = (0.5, 0, 0)", "valence_spin_splitting_meV": 0, "valence_spin_splitting_coefficient_α_eV_Å": 0, "conduction_spin_splitting_meV": 0, "conduction_spin_splitting_coefficient_α_eV_Å": 0}, "structure": {"cell": {"a": 6.007, "b": 6.238, "c": 10.477, "beta": 124.59}, "sites": [["Sr", "2a", 0, 0, 0], ["Sr", "4e", 0.2288, 0.0508, 0.744], ["U", "2d", 0.5, 0, 0.5], ["O", "4e", 0.1671, 0.1768, 0.4487], ["O", "4e", 0.2505, 0.7264, 0.4243], ["O", "4e", 0.3935, 0.061, 0.2749]], "relaxed_in": "r²SCAN", "starting_structure": "a measured one from the Crystallography Open Database"}, "ground_state": {"method": "r²SCAN", "program": "dft", "energy_above_hull_meV_per_atom": 6, "magnetic_order": "none"}, "notes_on_the_results": {"notes": ["Without the coupling, neither edge is a threefold level that lies clear of the other bands, so no split-off energy is given.", "The remaining notes are on the crystal's structure and ground state.", "The crystal lies 6 meV per atom above another structure of this formula, one built by analogy with a form of Ca₃UO₆, in space group R-3."]}, "run_times": {"this_property": ["r²SCAN+SOC single point with band energies (20 atoms, 36 k-points, with a search for the band edges over many further k-points): 5.4 min on 16 vCPUs (AMD EPYC)."]}}